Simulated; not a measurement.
{"formula": "TaRh3", "space_group": "Pm-3m", "property": "vacancy", "of": {"defect": "Ta vacancy", "charge": 0}, "method": {"name": "r²SCAN supercell, relaxed in a fixed cell", "program": "dft", "known_error": "In 25 pure metals the vacancy's energy was 0.3 eV from the measured one on average and up to 1.1 eV off; no alloy or metallic compound was checked, and of magnetic compounds only two oxides, whose O vacancies were 0.3 and 0.9 eV too high."}, "notes": ["It is in a supercell of 48 atoms that repeats every 9.5 Å.", "In the compound the chemical potential of Ta is at most its element's, and wherever it is lower, the vacancy costs less by as much.", "The values leave out spin–orbit coupling."], "structure": {"cell": {"a": 3.864}, "sites": [["Ta", "1a", 0, 0, 0], ["Rh", "3c", 0, 0.5, 0.5]], "relaxed_in": "r²SCAN", "starting_structure": "a measured one from the Crystallography Open Database"}, "values": {"formation_energy_with_its_atom_put_in_its_element_eV": 4.75, "the_same_with_no_atom_moved_eV": 4.79, "element_as": "bcc Ta (space group Im-3m)", "change_of_net_moment_muB": 0.0}, "ground_state": {"method": "r²SCAN", "program": "dft", "energy_above_hull_meV_per_atom": 0, "magnetic_order": "none"}, "notes_on_the_results": {"notes": ["Relaxing moves the nearest atoms: 12 Rh by under 0.01 Å on average.", "A learned potential (PET-OMat) gave DFT its first guess, and found no other low minimum by pushing the atoms around this vacancy."]}, "run_times": {"this_property": ["The learned potential PET-OMat, relaxations of a supercell with a vacancy (47 atoms, 1 defect position): 21 s on 16 vCPUs (Intel Xeon).", "r²SCAN relaxation in a fixed cell, 2 runs (3×3×3 k-mesh, 4 steps): 83 s (47 atoms) and 3.4 min (48 atoms) on 16 vCPUs (AMD EPYC).", "r²SCAN single point, 4 runs (47 atoms): from 27 s (3×3×3 k-mesh) to 3.6 min (6×6×6 k-mesh) on 16 vCPUs (AMD EPYC), summing to 6.8 min.", "r²SCAN single point, 2 runs (4 atoms): 8 s (324 k-points) and 44 s (2,592 k-points) on 4 vCPUs (Intel Xeon).", "Together these used 3.3 vCPU-hours.", "Its runs, timed or not, include those on the perfect crystal, but not any shared ones behind its element's energy."]}}